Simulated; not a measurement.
{"formula": "RuSbS", "space_group": "P2_1/c", "property": "point defect", "of": {"defect": "As on S's site"}, "method": {"name": "r²SCAN supercell at one k-point, searched from several starting structures in PBEsol, corrected for its size, and set against HSE06's band edges", "program": "VASP 6.6.1, with our DFT code for the band edges and the permittivity, and pydefect 0.10.1 for the correction", "known_error": "Twenty-four acceptors' levels were 0.26 eV from measured ones on average, and mostly too deep; formation energies were 0.5 eV off for Schottky and Frenkel pairs, nearly all in halides, and a like calculation of neutral oxygen vacancies was 0.8 eV off."}, "notes": ["Charges from +1 to −1 were calculated, in a supercell of 72 atoms whose images lie 11.7 Å apart. There, at one mean-value k-point, away from Γ, VASP relaxed eight defect structures with PBEsol, and then, with r²SCAN, the best at each charge that the defect held. A relaxation stops, often at its first step in the second functional, once it is predicted to gain under 4 meV more in the first or 8 meV in the second, and that gain is counted. One that runs out of steps may have up to 50 meV left. The size correction (after Kumagai and Oba) uses a static permittivity of 26 to 28 by axis.", "This method has missed carriers that trap themselves on low-spin Co in its oxides, so it may miss one on Ru here, and a level near a band edge may in truth be deeper."], "caution": "Some of these results are doubtful; see the notes after them.", "structure": {"cell": {"a": 6.221, "b": 6.158, "c": 6.232, "beta": 111.59}, "sites": [["Ru", "4e", 0.204, 0.0124, 0.1974], ["Sb", "4e", 0.3506, 0.6287, 0.1291], ["S", "4e", 0.1471, 0.1321, 0.8204]], "relaxed_in": "r²SCAN", "starting_structure": "a calculated one from the Materials Project"}, "values": {"host_band_gap_eV": 1.54, "stable_charges": [0, -1], "transition_levels": [{"charges": "0/-1", "above_valence_band_eV": 0.07, "below_conduction_band_eV": 1.47, "kind": "probably a shallow acceptor"}], "formation_energy_with_fermi_level_at_valence_band_top_eV": {"0": 0.81, "-1": 0.89}, "formation_energy_with_fermi_level_in_mid_gap_eV": 0.12, "growth_for_these_energies": {"favours_the_defect": "most", "chemical_potentials_from_elements_at_0_K_eV": {"As": -0.68, "S": -1.18}, "in_equilibrium_with": ["solid RuSb₂ from the Materials Project", "solid RuAs₂ from the Materials Project"]}, "unpaired_electrons": {"0": 1, "-1": 0}}, "ground_state": {"method": "r²SCAN", "program": "our DFT code", "energy_above_hull_meV_per_atom": 0, "magnetic_order": "none"}, "repeats": [{"of": "the study of a defect", "report": ["With r²SCAN, our DFT code recomputed the charge states that are stable or nearly so, on VASP's structures, with its own PAW files and elemental energies. The conditions of growth, the permittivity and HSE06's shift of the band edges weren't recomputed. Our DFT code's orbitals weren't examined, so VASP's runs decide which states count, and which of them move with a band edge. VASP's values are in brackets. Counting from the valence-band top, it has (0/−1) at 0.08 eV (0.07 eV). The defect's formation energy in mid-gap is 0.12 eV (0.12 eV).", "VASP finds no donor level, and the states that our DFT code repeated give none."], "run_times": {"this_calculation": ["Our DFT code, r²SCAN single point, 4 runs (72 atoms, 1 k-point): from 61 s to 2.3 min (spin-polarised) on 4 vCPUs (Intel Xeon), summing to 5.3 min.", "pydefect, finite-size charge corrections, 2 runs: 2 s each on 4 vCPUs (AMD EPYC).", "Our DFT code, r²SCAN single point with band energies (12 atoms, 96 k-points, bands at 26 k-points): 31 s on 4 vCPUs (Intel Xeon).", "Together these used 24 vCPU-minutes."]}}], "notes_on_the_results": {"notes": ["Aligned by the mean electrostatic potential, HSE06's valence-band top lies 0.35 eV below r²SCAN's, and its conduction-band bottom 0.14 eV above r²SCAN's, whose gap is 1.05 eV with the supercell's settings. These values leave out spin–orbit coupling, which hardly changes the ground state's gap. Unless it is said below, a deep level stays put while those edges move, so its depth changes by that edge's shift.", "At a charge of 0 the hole has a wide orbital made of the band's own states, so that hole's energy is counted from the valence-band top, and moves with it from r²SCAN to HSE06.", "At a charge of −1, it has 3 Ru at 2.44 Å and 1 Sb at 2.62 Å, where S had 3 Ru at 2.32 to 2.39 Å and 1 Sb at 2.59 Å. At a charge of 0, with one unpaired electron, it has 3 Ru at 2.41 to 2.44 Å and 1 Sb at 2.61 Å, where S had 3 Ru at 2.32 to 2.39 Å and 1 Sb at 2.59 Å.", "With the Fermi level at the valence-band top, the formation energy is 0.88 eV at a charge of +1. By these runs that charge is never stable, and in a larger cell the defect may not keep it.", "With the Fermi level less than 0.65 eV below the conduction-band bottom its energy is below zero, so it would form until it had pushed the Fermi level back.", "The level (0/−1) is probably shallow, since nearly all of its depth is the correction for the cell's size. Only the nearest neighbours are listed, so longer bonds may be left out.", "The remaining notes are on the crystal's structure and ground state.", "Without spin–orbit coupling, a narrow gap in r²SCAN of a compound of Sb, Te, Hg or Tl can be too wide as well as too narrow."]}, "run_times": {"this_property": ["Our DFT code, r²SCAN single point (12 atoms, 40 k-points): 8 s on 4 vCPUs (Intel Xeon).", "Our DFT code, HSE06 single point with band energies (12 atoms, 72 k-points, bands at 6 k-points): 2.6 min on 16 vCPUs (Intel Xeon).", "Our DFT code, r²SCAN single point with band energies (12 atoms, 96 k-points, bands at 4 k-points): 9 s on 4 vCPUs (Intel Xeon).", "Our DFT code, r²SCAN DFPT Γ-point phonons, permittivity and Born charges with their ground state (12 atoms, 5×5×5 k-mesh, further k-points of its own for the field's response): 84 s on 16 vCPUs (AMD EPYC).", "pydefect, finite-size charge corrections, 8 runs: 2 to 3 s each on 4 vCPUs (AMD EPYC), summing to 20 s.", "Its runs, timed or not, include those on the perfect crystal, and any on an element, but not those behind its hull of competing phases."]}}